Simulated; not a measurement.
{"formula": "Pd(SO4)2·2H2O", "space_group": "P2_1/c", "property": "refractive index and optical absorption", "method": {"name": "r²SCAN+rVV10 by independent particles, moved to HSE06's gap, without excitons, local fields, phonons or spin–orbit coupling", "program": "dft", "known_error": "In our tests on 54 crystals with direct gaps over 1.2 eV, it missed the refractive index measured below the gap by 3% on average, while Abbe numbers were about a quarter too high, and absorption near the edge was often only half the measured."}, "notes": ["Local fields would lower the index and the absorption most for light polarised perpendicular to its layers. In our tests on four layered semiconductors, that index less the one within the layers was 0.2 to 0.6 too high, so a large birefringence may be half the real one, and a small one many times too small or of the wrong sign.", "If this gap lies between the filled and the empty d levels of Pd, excitations within that shell can absorb light far below it.", "The onsets share the error of HSE06's gap. We have no test on such crystals, and in our tests on nine compounds of Pd, Pt or Ir without moments, none an oxide, fluoride or chloride, HSE06 missed the measured gap by 0.3 eV on average, either way.", "Coordinates of k are in the reciprocal axes of the conventional cell.", "The remaining notes are on the crystal's structure and ground state.", "In our tests on compounds of Rh, Ir, Pd, Pt or Au with oxygen or a halogen, the gap in r²SCAN+rVV10 was typically 30 to 50% narrower than HSE06's, which may itself be too wide."], "values": {"refractive_index_at_long_wavelengths": 2.07, "electronic_permittivity": 4.27, "refractive_index_at_589_nm": 2.24, "refractive_index_at_589_nm_by_polarisation": {"along b": 2.14, "at 3° from a": 2.15, "nearly perpendicular to the ab plane": 2.43}, "birefringence_at_long_wavelengths": 0.189, "birefringence_at_589_nm": 0.288, "abbe_number": 6.4, "onset_of_direct_absorption_at_1_per_μm_eV": 3.04, "onset_above_band_gap_eV": 0.03, "onset_of_direct_absorption_at_10_per_μm_eV": 3.27, "direct_absorption_at_589_nm_per_μm": 0, "efficiency_of_an_ideal_solar_cell_0.5_μm_thick_by_direct_absorption_percent": 4.1}, "structure": {"cell": {"a": 6.898, "b": 5.488, "c": 9.236, "beta": 107.32}, "sites": [["Pd", "2a", 0, 0, 0], ["H", "4e", 0.2413, 0.1597, 0.463], ["H", "4e", 0.3647, 0.1484, 0.0896], ["S", "4e", 0.2515, 0.726, 0.2932], ["O", "4e", 0.0524, 0.6368, 0.3145], ["O", "4e", 0.1895, 0.7539, 0.62], ["O", "4e", 0.2308, 0.2327, 0.0477], ["O", "4e", 0.315, 0.541, 0.8632], ["O", "4e", 0.4061, 0.5386, 0.3346]], "relaxed_in": "r²SCAN+rVV10", "starting_structure": "a guess, made by putting other elements into another crystal's structure, and relaxing or resizing it with learned potentials"}, "ground_state": {"method": "r²SCAN+rVV10", "program": "dft", "energy_above_hull_meV_per_atom": 0, "magnetic_order": "none"}, "notes_on_the_results": {"notes": ["Every transition is moved up by 1.09 eV, which makes the least direct gap 3.04 eV, as in HSE06. The band gap in HSE06 is 3.01 eV, and without phonons nothing is absorbed between the two.", "The transition across r²SCAN+rVV10's least direct gap, at a point near k = (0.37, 0, −0.36), is weak: its Kane energy 2|p|²/m is 0.09 eV, as a mean over polarisations. Several states lie at each end, and the Kane energy is summed over those at one end. The first transition at that point whose mean Kane energy is 1 eV or more lies 0.31 eV higher.", "The polarisations' onsets lie close together: their spread, from where one reaches 1 per μm to where all do, is 0.04 eV.", "Up to 10 eV, the mean ε₂, smoothed by 0.1 eV, has peaks of 9.7 at 3.5 eV, 3.1 at 5.3 eV and 1.2 at 8.0 eV.", "Sunlight (AM1.5G) offers 1.8 mA/cm² above the band gap of 3.01 eV, of which a film 500 nm thick on a mirror, with no reflection at its front, absorbs 1.7. With only the radiative loss of a perfect absorber with that gap, a film's efficiency would be 4.1%."]}, "run_times": {"this_property": ["HSE06 single point with band energies (34 atoms, 36 k-points, bands at 7 k-points): 55 s on 16 vCPUs (Intel Xeon).", "r²SCAN+rVV10 single point with independent-particle optics (34 atoms, 60 k-points, 186 bands, k·p interpolation between the k-points): 31 s on 16 vCPUs (Intel Xeon).", "r²SCAN+rVV10 single point with independent-particle optics (34 atoms, 60 k-points, 1 k-point for the optics, 55 empty bands): 23 s on 16 vCPUs (Intel Xeon).", "Together these used 29 vCPU-minutes."]}}